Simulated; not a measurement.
{"formula": "NH4Cl·NH3", "space_group": "Pca2_1", "property": "effective masses", "method": {"name": "r²SCAN+rVV10 without spin–orbit coupling or phonons, as the bare bands' conductivity masses, averaged over each edge's carriers at 300 K", "program": "The DFT code and BoltzTraP2 26.3.1"}, "notes": ["A carrier's mass is the harmonic mean over directions.", "The distance to the next band is the least at one k-point, among the states within 0.1 eV of the edge.", "Coordinates of k are in the reciprocal axes of the conventional cell.", "The remaining notes are on the crystal's structure and ground state.", "In a crystal of molecules, the gap in r²SCAN+rVV10 was typically 35 to 45% narrower than by G₀W₀ in our tests."], "caution": "Some of these results are doubtful; see the notes after them.", "structure": {"cell": {"a": 9.318, "b": 6.128, "c": 8.767}, "sites": [["N", "4a", 0.1779, 0.0484, 0], ["N", "4a", 0.1815, 0.4189, 0.4028], ["H", "4a", 0.0887, 0.0934, 0.0594], ["H", "4a", 0.0926, 0.3812, 0.3379], ["H", "4a", 0.1451, 0.9534, 0.9112], ["H", "4a", 0.1497, 0.5087, 0.4963], ["H", "4a", 0.2381, 0.9515, 0.0694], ["H", "4a", 0.2511, 0.5112, 0.338], ["H", "4a", 0.2349, 0.2713, 0.4403], ["Cl", "4a", 0.0962, 0.7014, 0.7001]], "relaxed_in": "r²SCAN+rVV10", "starting_structure": "a calculated one from the Open Quantum Materials Database"}, "values": {"electron_mass_mₑ": 0.54, "electron_density_of_states_mass_mₑ": 0.54, "effective_density_of_conduction_states_at_300_K_per_cm3": 9.9e+18, "conduction_bottom_at": "Γ", "distance_to_the_next_conduction_band_eV": 1.52, "hole_mass_mₑ": 20, "hole_masses_by_direction_mₑ": {"along b": 12, "along a": 30, "along c": 31}, "hole_density_of_states_mass_mₑ": 24, "effective_density_of_valence_states_at_300_K_per_cm3": 2.9e+21, "valence_top_at": "near k = (0.04, 0.31, 0.45)", "distance_to_the_next_valence_band_eV": 0.0}, "ground_state": {"method": "r²SCAN+rVV10", "program": "dft", "energy_above_hull_meV_per_atom": 10, "magnetic_order": "none"}, "notes_on_the_results": {"notes": ["Two bands meet at the valence top, to within 5 meV.", "HSE06 puts the valence top at zone-boundary point k = (0, 0.5, 0), so the holes' masses may differ from these.", "The remaining notes are on the crystal's structure and ground state.", "The crystal's relaxation moved far from the starting structure."], "on_the_method": {"known_error": "We have no test on crystals of molecules or on bands as narrow as its holes', whose masses depend strongly on the functional, and whose real carriers often hop as small polarons."}}, "run_times": {"this_property": ["r²SCAN+rVV10 single point with band energies, 6 runs (40 atoms, 24 k-points): from 14 s (bands at 1 k-point) to 57 s (bands at 320 k-points) on 16 vCPUs (Intel Xeon), summing to 3.3 min.", "BoltzTraP2, band interpolation and Boltzmann transport (40 atoms, 13 bands, 382 irreducible k-points): 6 s on 4 vCPUs (Intel Xeon).", "Together these used 53 vCPU-minutes."]}}